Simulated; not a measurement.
{"formula": "Tl2AcMnO6", "space_group": "P1", "property": "refractive index and optical absorption", "method": {"name": "r²SCAN by independent particles, moved to HSE06's gap, without excitons, local fields, phonons or spin–orbit coupling", "program": "dft", "known_error": "We have no test on magnets, and in our tests on 54 other crystals with direct gaps over 1.2 eV, it missed the refractive index measured below the gap by 3% on average."}, "notes": ["HSE06 can hold up moments and open a false gap in a compound that is really a metal, as many with one d electron or a mixed valence are.", "The onsets share the error of HSE06's gap. In our tests on 44 magnetic insulators of 3d metals, HSE06 missed the measured gap, mostly an edge of absorption, by 0.7 eV on average, and was usually too wide.", "The remaining notes are on the crystal's structure and ground state.", "r²SCAN can choose the wrong magnetic order, or give one to a crystal that really has none."], "caution": "Some of these results are doubtful; see the notes after them.", "values": {"refractive_index_at_long_wavelengths": 2.3, "electronic_permittivity": 5.29, "refractive_index_at_589_nm": 2.42, "refractive_index_at_589_nm_by_polarisation": {"at 64° from b": 2.28, "at 43° from a": 2.48, "at 26° from b": 2.51}, "birefringence_at_long_wavelengths": 0.14, "birefringence_at_589_nm": 0.235, "abbe_number": null, "onset_of_direct_absorption_at_1_per_μm_eV": 1.68, "onset_above_band_gap_eV": 0.09, "onset_of_direct_absorption_at_10_per_μm_eV": 3.24, "direct_absorption_at_589_nm_per_μm": 2.0, "efficiency_of_an_ideal_solar_cell_0.5_μm_thick_by_direct_absorption_percent": 24.9}, "structure": {"cell": {"a": 5.644, "b": 5.708, "c": 5.809, "alpha": 116.95, "beta": 90.18, "gamma": 113.1}, "sites": [["Tl", "1a", 0, 0, 0], ["Tl", "1a", 0.4653, 0.0097, 0.5452], ["Mn", "1a", 0.3157, 0.6038, 0.9013], ["Ac", "1a", 0.7587, 0.5253, 0.3203], ["O", "1a", 0.1307, 0.7768, 0.1577], ["O", "1a", 0.185, 0.7259, 0.6821], ["O", "1a", 0.3368, 0.4184, 0.0975], ["O", "1a", 0.5194, 0.4525, 0.6714], ["O", "1a", 0.6596, 0.0025, 0.1798], ["O", "1a", 0.8373, 0.03, 0.6759]], "relaxed_in": "r²SCAN", "starting_structure": "a calculated one from the Alexandria database"}, "ground_state": {"method": "r²SCAN", "program": "dft", "energy_above_hull_meV_per_atom": 195, "magnetic_order": "antiferromagnetic"}, "notes_on_the_results": {"notes": ["Every transition is moved up by 1.17 eV, which makes the least direct gap 1.65 eV, as in HSE06. The band gap in HSE06 is 1.59 eV, and without phonons nothing is absorbed between the two.", "The transition across r²SCAN's least direct gap is weak: its Kane energy 2|p|²/m is 0.03 eV, as a mean over polarisations. No transition at that point up to 3.0 eV higher has a mean Kane energy of 1 eV.", "Some polarisation reaches 1 per μm at 1.65 eV, and at 2.53 eV all of them do, a spread of 0.87 eV. The first polarisation lies at 63° from c and the last at 33° from a, 70° apart.", "Up to 9 eV, the mean ε₂, smoothed by 0.1 eV, has peaks of 0.52 at 1.9 eV and 4.7 at 5.6 eV.", "Light of 589 nm lies above the direct gap, so the index there is the real part of a complex one, which we haven't tested and which can change fast with the wavelength. The mean index rises by 0.1124 from 656 to 486 nm, for an Abbe number of 12.7, which doesn't count, since the crystal absorbs at or near those wavelengths.", "Sunlight (AM1.5G) offers 25.8 mA/cm² above the band gap of 1.59 eV, of which a film 500 nm thick on a mirror, with no reflection at its front, absorbs 21.0 by direct transitions. With only the radiative loss of a perfect absorber with that gap, a film's efficiency would be 24.9%. That is as uncertain as the absorption near the edge.", "The shift exceeds the gap that it corrects, so the strength of the absorption near the edge is uncertain. Where that absorption is strong, the index is uncertain too, even at long wavelengths. In a magnet one shift for all transitions is crude, and those within an ion's own shell, which colour many such crystals, are missing. If p, d or f levels of Tl form a band edge, spin–orbit coupling mixes them, which can brighten a weak or forbidden transition, though not one that parity forbids, and can shrink the spread between polarisations.", "The remaining notes are on the crystal's structure and ground state.", "Without a U, the gap in r²SCAN of a compound with moments on an open d shell can be several times too narrow."]}, "run_times": {"this_property": ["HSE06 single point with band energies (20 atoms, 24 k-points, bands at 4 k-points, spin-polarised): 2.0 min on 32 vCPUs (Intel Xeon).", "r²SCAN single point with independent-particle optics, 2 runs (20 atoms, 140 k-points, spin-polarised): 1.7 min (1 k-point for the optics, 58 empty bands) and 32 min (97 empty bands, k·p interpolation between the k-points) on 16 vCPUs (Intel Xeon).", "Together these used 10 vCPU-hours."]}}